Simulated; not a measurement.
{"fragment": "CH3C(CH2)CH2", "formula": "C4H7", "face": "TiN(100)", "about": "Part of a network of reactions for the thermal atomic layer deposition of TiN on itself. The slab was cut from the crystal at rev-vdW-DF2's lattice (a = 4.230 Å), and is 6.4 Å thick, with its lowest 50% of atoms held and N and Ti outermost. In rev-vdW-DF2 it had the lowest surface energy of 6 endings with the film's own formula, of 6 low-index faces that aren't polar, each in its smallest cell. In rev-vdW-DF2's tests of this slab with Cl, CO and an adatom, a finer k-mesh than the energies' moved an energy of adsorption by up to 0.03 eV (1.4%), a wider cell (where the site was the same) by 0.010 eV (0.5%), and more held layers by 0.12 eV (6.2%), where the percentages are of those energies' mean size. Its low work function can bring the program's warning of density in the vacuum, but 7.5 Å more vacuum moved the energies of NH₃, NH₂ and Br by under 0.001 eV (0.1% of their binding). Vibrations are taken on a rigid slab, so by the reduced mass the stretch of a bond to one of its N, other than H's, can be a quarter or more too low.", "method": "Plane-wave PAW DFT. rev-vdW-DF2 made the structures and vibrations, from starts that learned potentials proposed, and r²SCAN+rVV10, optB88-vdW and RPBE are single points on those structures. optB88-vdW is close kin to rev-vdW-DF2, so their agreement shows little, and RPBE has no dispersion, so it binds large fragments too weakly. A star marks what is adsorbed. Each fragment is alone in its cell on a clean face, where a film that grows is crowded and rough. Energies are electronic, with no zero-point energy unless they say so. The slab is Ti48N48, with its lowest 48 atoms held, in a cell of 1.07 nm² by 22.5 Å, with a dipole correction. Its k-mesh is 2×2 shifted for structures and 3×3 for energies, which are extrapolated from a Gaussian smearing of 0.2 eV. Each energy had a search for lower electronic states. rev-vdW-DF2's also tested for a magnet, and the other methods have spin only where it found one. Free molecules and solids were relaxed in rev-vdW-DF2 too, in cells and meshes of their own, and each method has one cutoff for them and the slab. Atoms count as bonded within 1.22 times the sum of their covalent radii plus 0.1 Å, and hollows of different stacking aren't told apart. Wavenumbers are with the slab held still, so by the reduced mass the stretch of a bond to one of its atoms is too low, by up to about half where that atom is much the lighter.", "search": "The learned potential PET-MAD relaxed 112 starts, which were made by docking it at random sites. It then tried 64 changes to the lowest. Another learned potential relaxed 144 more starts. DFT relaxed 2 of the proposed structures.", "known_errors": ["Against 9 binding energies of H, O and small molecules on Ru, Rh and Ir, derived from measurements, the mean absolute error was 0.33 eV (29% of the mean size) in rev-vdW-DF2, 0.49 (43%) in r²SCAN+rVV10, 0.33 (29%) in optB88-vdW and 0.29 (25%) in RPBE. In rev-vdW-DF2, all of them were too strong. RPBE's error is mostly that of NH₃ and two alkanes, which it binds too weakly or not at all. In rev-vdW-DF2, 7 differences between them of over 0.2 eV (0.61 on average) were 25% off, and 100% had the right sign. So rev-vdW-DF2 missed our pass mark (0.2 eV and 25%, with differences under 50% off and 85% right in sign). Trends between faces are barely tested. No measured case had a halogen, a precursor or a large ligand, or was on Mo or a compound.", "A random 75 early fragments were searched again, about three times as hard and from another seed. In rev-vdW-DF2 that found a state over 0.1 eV lower (3% of a mean formation energy) in 6 of them, by at most 0.8 eV. The larger ones among them had had about 50 to 65 starts on PET-MAD, where later ones have 112."], "formation_energy_eV": {"reaction": "4 CH4(g) → CH3C(CH2)CH2* + 4.5 H2(g)", "rev-vdW-DF2": 2.86, "r²SCAN+rVV10": 3.04, "optB88-vdW": 2.69, "RPBE": 4.24, "range": "1.55 eV, 48% of their mean size (0.35 eV without RPBE)", "signs": "agree"}, "in_rev-vdW-DF2": {"bonded": "C to 1 Ti (×2)", "bonds_to_the_slab_Å": {"C1–Ti(s)": [2.4], "C5–Ti(s)": [2.4]}, "own_bonds_Å": {"C1–C4": 1.41, "C4–C5": 1.41, "C4–C8": 1.51}, "bader_charge_e": -0.56, "bader_charges_e": {"C1": -0.26, "C4": -0.0, "C5": -0.26, "C8": 0.03}, "work_function_eV": {"clean": 3.17, "with_it": 3.38}, "d_band_centre_of_the_bonded_atoms_when_clean_eV": 0.79, "largest_move_of_a_slab_atom_Å": 0.14, "wavenumbers_cm-1": "73 93 136 164 216 267 277 418 421 548 635 678 700 826 839 950 979 1012 1022 1296 1343 1345 1408 1417 1445 1480 2907 2970 2975 3002 3009 3081 3082", "poses_and_their_eV_above_it_on_the_structures_mesh": [["C to 1 Ti (×2)", 0.0], ["C to 1 Ti (×2)", 0.51]], "structure_Å": "C1 0.00 0.00 2.38; H2 0.42 -0.94 2.74; H3 0.66 0.87 2.49; C4 -1.38 0.20 2.55; C5 -2.07 1.42 2.37; H6 -1.50 2.35 2.48; H7 -3.10 1.47 2.74; C8 -2.21 -1.00 2.94; H9 -3.25 -0.93 2.58; H10 -2.26 -1.06 4.04; H11 -1.77 -1.95 2.58; Ti(s) 0.13 -0.24 -0.01; Ti(s) -2.35 1.41 -0.01"}, "run_times": ["a search for a fragment's poses with the learned potential PET-MAD (107 atoms): 670 s on 16 vCPUs (Intel Xeon).", "relaxations with a learned potential, and not DFT (107 atoms): 25 s on one shared H100.", "rev-vdW-DF2 relaxation of a slab, 3 runs (96 to 107 atoms): 72 to 175 s each on 16 vCPUs (AMD EPYC, Intel Xeon).", "rev-vdW-DF2 single point on a slab, with a search for lower electronic states, 3 runs (96 to 107 atoms): 50 to 317 s each on 16 vCPUs (AMD EPYC, Intel Xeon).", "r²SCAN+rVV10 single point on a slab, with a search for lower electronic states, 2 runs (96 to 107 atoms): 131 to 504 s each on 16 vCPUs (AMD EPYC, Intel Xeon).", "optB88-vdW single point on a slab, with a search for lower electronic states, 2 runs (96 to 107 atoms): 58 to 105 s each on 16 vCPUs (AMD EPYC, Intel Xeon).", "RPBE single point on a slab, with a search for lower electronic states, 2 runs (96 to 107 atoms): 47 to 58 s each on 16 vCPUs (AMD EPYC, Intel Xeon).", "rev-vdW-DF2 force constants of an adsorbate by finite differences in the DFT code, 2 runs (107 atoms): 556 to 1,071 s each on 16 vCPUs (AMD EPYC, Intel Xeon)."]}